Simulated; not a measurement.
{"formula": "Cs5HBr4", "space_group": "I4/mmm", "property": "band gap", "method": {"name": "HSE06, without phonons or spin–orbit coupling, but for the values that name the coupling", "program": "dft", "known_error": "In our tests on 150 semiconductors to which it gave 1 to 4 eV, HSE06 missed the measured gap by 0.3 eV on average, and was up to about 1 eV too narrow in ionic ones."}, "notes": ["Coordinates of k are in the reciprocal axes of the conventional cell."], "values": {"band_gap_eV": 3.82, "gap_type": "indirect", "valence_top_at": "zone-boundary point k = (0.5, 0, 0.5)", "conduction_bottom_at": "zone-boundary point k = (0, 0, 1)", "least_direct_gap_eV": 3.97, "least_direct_gap_at": "zone-boundary point k = (0.5, 0, 0.5)", "band_gap_with_spin_orbit_eV": 3.82}, "structure": {"cell": {"a": 5.053, "c": 35.345}, "sites": [["Cs", "2a", 0, 0, 0], ["Cs", "4e", 0, 0, 0.2003], ["Cs", "4e", 0, 0, 0.4065], ["H", "2b", 0, 0, 0.5], ["Br", "4e", 0, 0, 0.0992], ["Br", "4e", 0, 0, 0.303]], "relaxed_in": "r²SCAN+rVV10", "starting_structure": "a calculated one from the Alexandria database"}, "ground_state": {"method": "r²SCAN+rVV10", "program": "dft", "energy_above_hull_meV_per_atom": 57, "band_gap_eV": 3.21, "magnetic_order": "none"}, "notes_on_the_results": {"notes": ["Spin–orbit coupling doesn't change the gap in r²SCAN on this structure, and so is taken not to change HSE06's."]}, "run_times": {"this_property": ["HSE06 single point with band energies (10 atoms, 25 k-points, bands at 5 k-points): 12 s on 16 vCPUs (Intel Xeon).", "r²SCAN single point, 2 runs (10 atoms): 4 s (25 k-points) and 15 s (128 k-points) on 4 vCPUs.", "r²SCAN single point with band energies, 2 runs (10 atoms, 25 k-points): 6 s (bands at 16 k-points) and 16 s (bands at 29 k-points) on 4 vCPUs.", "r²SCAN+SOC single point with band energies (10 atoms, 25 k-points, with a search for the band edges over many further k-points): 16 s on 16 vCPUs (Intel Xeon).", "Together these used 10 vCPU-minutes.", "Of these, the runs added for a study of the band edges with spin–orbit coupling (methods run: r²SCAN, r²SCAN+SOC) used 7.0 vCPU-minutes.", "A calculation may also rest on runs that weren't added for it."]}}